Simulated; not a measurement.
{"formula": "MgCo2(PO4)2", "space_group": "P2_1/c", "property": "infrared spectrum", "method": {"name": "r²SCAN+U (U = 2.3 eV on Co), from the harmonic vibrations at Γ and the Born charges, with those charges from Berry phases, and with the electronic permittivity in HSE06", "program": "dft", "known_error": "In our tests of r²SCAN on 200 measured infrared and Raman lines of 41 crystals, half of the frequencies were within 1.6% and nine in ten within 7%, soft ones worst, but no intensity was compared with a measurement; none of those tests was on a magnet."}, "notes": ["In our tests HSE06's electronic permittivity was 5% below the measured one in MnO, and 7 to 25% below PBEsol+U's in four oxides.", "By symmetry, the optical modes are 18Ag + 18Bg, seen in Raman spectra alone; and 20Au + 19Bu, seen in infrared spectra alone.", "Only a few kinds of bond are examined in naming a mode's motion, so it may also stretch others.", "The lines are at their harmonic, transverse frequencies. Stability away from Γ wasn't calculated. Intensities are areas, averaged over directions and for a mole of the formula as it's written. A relative one has the largest as 100, and is null where symmetry forbids the line. Brackets give the direction of the field that is absorbed. Only the main shares of the kinetic energy are given.", "The remaining notes are on the crystal's structure and ground state.", "In our tests on oxides, the gap in r²SCAN with a U missed measured ones by 0.5 eV on average, and was about as often too wide as too narrow.", "r²SCAN+U can choose the wrong magnetic order, or give one to a crystal that really has none."], "structure": {"cell": {"a": 5.08, "b": 8.299, "c": 8.801, "beta": 120.46}, "sites": [["Mg", "2a", 0, 0, 0], ["Co", "4e", 0.0242, 0.1405, 0.6163], ["P", "4e", 0.3394, 0.6941, 0.3012], ["O", "4e", 0.1909, 0.6369, 0.7415], ["O", "4e", 0.196, 0.5791, 0.141], ["O", "4e", 0.2608, 0.6388, 0.4394], ["O", "4e", 0.3139, 0.1948, 0.1221]], "relaxed_in": "r²SCAN+U (U = 2.3 eV on Co)", "starting_structure": "a calculated one from the Materials Project"}, "values": {"infrared_active_lines": 39, "strongest_line_cm-1": 1064, "its_intensity_km_per_mol": 1787, "total_intensity_km_per_mol": 8372, "highest_polar_longitudinal_frequency_cm-1": 1179, "lines": [{"frequency_cm-1": 87, "symmetry": "Au (∥ b)", "relative_intensity": 0, "raman_active": false, "kinetic_energy": "O 49%, Co 34%"}, {"frequency_cm-1": 101, "symmetry": "Bg", "relative_intensity": null, "raman_active": true, "kinetic_energy": "Co 54%, O 33%"}, {"frequency_cm-1": 107, "symmetry": "Ag", "relative_intensity": null, "raman_active": true, "kinetic_energy": "Co 55%, O 30%"}, {"frequency_cm-1": 117, "symmetry": "Ag", "relative_intensity": null, "raman_active": true, "kinetic_energy": "Co 48%, O 38%"}, {"frequency_cm-1": 118, "symmetry": "Bu (⊥ b)", "relative_intensity": 0, "raman_active": false, "kinetic_energy": "O 45%, Co 44%"}, {"frequency_cm-1": 135, "symmetry": "Au (∥ b)", "relative_intensity": 0, "raman_active": false, "kinetic_energy": "Co 61%, O 21%"}, {"frequency_cm-1": 141, "symmetry": "Bu (⊥ b)", "relative_intensity": 0, "raman_active": false, "kinetic_energy": "O 81%", "motion": "turns PO₄ groups"}, {"frequency_cm-1": 149, "symmetry": "Ag", "relative_intensity": null, "raman_active": true, "kinetic_energy": "O 42%, Co 39%, P 20%", "motion": "shifts PO₄ groups"}, {"frequency_cm-1": 155, "symmetry": "Bg", "relative_intensity": null, "raman_active": true, "kinetic_energy": "O 65%, Co 29%"}, {"frequency_cm-1": 158, "symmetry": "Ag", "relative_intensity": null, "raman_active": true, "kinetic_energy": "O 91%", "motion": "turns PO₄ groups"}, {"frequency_cm-1": 159, "symmetry": "Bg", "relative_intensity": null, "raman_active": true, "kinetic_energy": "Co 51%, O 46%"}, {"frequency_cm-1": 182, "symmetry": "Au (∥ b)", "relative_intensity": 0, "raman_active": false, "kinetic_energy": "O 63%, Co 25%"}, {"frequency_cm-1": 192, "symmetry": "Au (∥ b)", "relative_intensity": 0, "raman_active": false, "kinetic_energy": "O 57%, Co 21%, P 15%"}, {"frequency_cm-1": 193, "symmetry": "Bu (⊥ b)", "relative_intensity": 2, "raman_active": false, "kinetic_energy": "O 68%, P 21%", "motion": "shifts PO₄ groups"}, {"frequency_cm-1": 210, "symmetry": "Bg", "relative_intensity": null, "raman_active": true, "kinetic_energy": "O 55%, Co 24%, P 21%", "motion": "shifts PO₄ groups"}, {"frequency_cm-1": 211, "symmetry": "Ag", "relative_intensity": null, "raman_active": true, "kinetic_energy": "O 60%, Co 24%, P 16%"}, {"frequency_cm-1": 216, "symmetry": "Bu (⊥ b)", "relative_intensity": 0, "raman_active": false, "kinetic_energy": "Mg 43%, Co 38%, O 18%"}, {"frequency_cm-1": 222, "symmetry": "Bg", "relative_intensity": null, "raman_active": true, "kinetic_energy": "O 59%, Co 31%"}, {"frequency_cm-1": 230, "symmetry": "Au (∥ b)", "relative_intensity": 0, "raman_active": false, "kinetic_energy": "O 43%, Mg 27%, Co 19%"}, {"frequency_cm-1": 239, "symmetry": "Ag", "relative_intensity": null, "raman_active": true, "kinetic_energy": "O 70%, Co 29%", "motion": "turns PO₄ groups"}, {"frequency_cm-1": 243, "symmetry": "Bg", "relative_intensity": null, "raman_active": true, "kinetic_energy": "O 63%, P 22%", "motion": "shifts PO₄ groups"}, {"frequency_cm-1": 245, "symmetry": "Au (∥ b)", "relative_intensity": 0, "raman_active": false, "kinetic_energy": "Mg 38%, O 33%, Co 25%"}, {"frequency_cm-1": 259, "symmetry": "Bu (⊥ b)", "relative_intensity": 1, "raman_active": false, "kinetic_energy": "Co 35%, Mg 34%, O 23%"}, {"frequency_cm-1": 262, "symmetry": "Au (∥ b)", "relative_intensity": 15, "raman_active": false, "kinetic_energy": "Mg 46%, O 37%"}, {"frequency_cm-1": 270, "symmetry": "Bu (⊥ b)", "relative_intensity": 26, "raman_active": false, "kinetic_energy": "Mg 45%, O 26%, Co 23%", "motion": "stretches Mg–O"}, {"frequency_cm-1": 273, "symmetry": "Ag", "relative_intensity": null, "raman_active": true, "kinetic_energy": "O 72%, Co 22%"}, {"frequency_cm-1": 285, "symmetry": "Au (∥ b)", "relative_intensity": 0, "raman_active": false, "kinetic_energy": "O 66%, Mg 28%"}, {"frequency_cm-1": 287, "symmetry": "Bu (⊥ b)", "relative_intensity": 2, "raman_active": false, "kinetic_energy": "O 64%, Co 30%"}, {"frequency_cm-1": 297, "symmetry": "Ag", "relative_intensity": null, "raman_active": true, "kinetic_energy": "O 56%, Co 29%, P 15%"}, {"frequency_cm-1": 297, "symmetry": "Au (∥ b)", "relative_intensity": 0, "raman_active": false, "kinetic_energy": "Mg 38%, O 32%, Co 27%"}, {"frequency_cm-1": 305, "symmetry": "Bg", "relative_intensity": null, "raman_active": true, "kinetic_energy": "Co 54%, O 44%"}, {"frequency_cm-1": 311, "symmetry": "Bu (⊥ b)", "relative_intensity": 26, "raman_active": false, "kinetic_energy": "Mg 49%, O 29%, Co 17%"}, {"frequency_cm-1": 318, "symmetry": "Bg", "relative_intensity": null, "raman_active": true, "kinetic_energy": "O 71%, Co 24%"}, {"frequency_cm-1": 330, "symmetry": "Bg", "relative_intensity": null, "raman_active": true, "kinetic_energy": "O 74%, P 21%"}, {"frequency_cm-1": 332, "symmetry": "Bu (⊥ b)", "relative_intensity": 0, "raman_active": false, "kinetic_energy": "O 78%"}, {"frequency_cm-1": 337, "symmetry": "Au (∥ b)", "relative_intensity": 5, "raman_active": false, "kinetic_energy": "O 70%, Co 22%"}, {"frequency_cm-1": 343, "symmetry": "Ag", "relative_intensity": null, "raman_active": true, "kinetic_energy": "O 59%, Co 33%"}, {"frequency_cm-1": 395, "symmetry": "Au (∥ b)", "relative_intensity": 13, "raman_active": false, "kinetic_energy": "Mg 68%, O 25%", "motion": "stretches Mg–O"}, {"frequency_cm-1": 396, "symmetry": "Bu (⊥ b)", "relative_intensity": 8, "raman_active": false, "kinetic_energy": "Mg 58%, O 35%", "motion": "stretches Mg–O"}, {"frequency_cm-1": 445, "symmetry": "Bg", "relative_intensity": null, "raman_active": true, "kinetic_energy": "O 89%", "motion": "bends PO₄ groups"}, {"frequency_cm-1": 452, "symmetry": "Au (∥ b)", "relative_intensity": 0, "raman_active": false, "kinetic_energy": "O 84%", "motion": "bends PO₄ groups"}, {"frequency_cm-1": 453, "symmetry": "Ag", "relative_intensity": null, "raman_active": true, "kinetic_energy": "O 90%", "motion": "bends PO₄ groups"}, {"frequency_cm-1": 457, "symmetry": "Bu (⊥ b)", "relative_intensity": 8, "raman_active": false, "kinetic_energy": "O 74%, Mg 16%", "motion": "bends PO₄ groups"}, {"frequency_cm-1": 476, "symmetry": "Ag", "relative_intensity": null, "raman_active": true, "kinetic_energy": "O 96%", "motion": "bends PO₄ groups"}, {"frequency_cm-1": 486, "symmetry": "Bg", "relative_intensity": null, "raman_active": true, "kinetic_energy": "O 93%", "motion": "bends PO₄ groups"}, {"frequency_cm-1": 503, "symmetry": "Au (∥ b)", "relative_intensity": 0, "raman_active": false, "kinetic_energy": "O 89%", "motion": "bends PO₄ groups"}, {"frequency_cm-1": 509, "symmetry": "Bu (⊥ b)", "relative_intensity": 2, "raman_active": false, "kinetic_energy": "O 89%", "motion": "bends PO₄ groups"}, {"frequency_cm-1": 554, "symmetry": "Bu (⊥ b)", "relative_intensity": 7, "raman_active": false, "kinetic_energy": "O 65%, P 32%", "motion": "bends PO₄ groups"}, {"frequency_cm-1": 555, "symmetry": "Bg", "relative_intensity": null, "raman_active": true, "kinetic_energy": "O 69%, P 30%", "motion": "bends PO₄ groups"}, {"frequency_cm-1": 556, "symmetry": "Ag", "relative_intensity": null, "raman_active": true, "kinetic_energy": "O 64%, P 33%", "motion": "bends PO₄ groups"}, {"frequency_cm-1": 563, "symmetry": "Au (∥ b)", "relative_intensity": 6, "raman_active": false, "kinetic_energy": "O 69%, P 28%", "motion": "bends PO₄ groups"}, {"frequency_cm-1": 594, "symmetry": "Au (∥ b)", "relative_intensity": 16, "raman_active": false, "kinetic_energy": "O 72%, P 24%", "motion": "bends PO₄ groups"}, {"frequency_cm-1": 600, "symmetry": "Bu (⊥ b)", "relative_intensity": 21, "raman_active": false, "kinetic_energy": "O 68%, P 28%", "motion": "bends PO₄ groups"}, {"frequency_cm-1": 601, "symmetry": "Ag", "relative_intensity": null, "raman_active": true, "kinetic_energy": "O 67%, P 32%", "motion": "bends PO₄ groups"}, {"frequency_cm-1": 610, "symmetry": "Ag", "relative_intensity": null, "raman_active": true, "kinetic_energy": "O 81%, P 17%", "motion": "bends PO₄ groups"}, {"frequency_cm-1": 614, "symmetry": "Bg", "relative_intensity": null, "raman_active": true, "kinetic_energy": "O 84%", "motion": "bends PO₄ groups"}, {"frequency_cm-1": 620, "symmetry": "Bg", "relative_intensity": null, "raman_active": true, "kinetic_energy": "O 79%, P 20%", "motion": "bends PO₄ groups"}, {"frequency_cm-1": 629, "symmetry": "Bu (⊥ b)", "relative_intensity": 6, "raman_active": false, "kinetic_energy": "O 83%", "motion": "bends PO₄ groups"}, {"frequency_cm-1": 639, "symmetry": "Au (∥ b)", "relative_intensity": 0, "raman_active": false, "kinetic_energy": "O 77%, P 16%", "motion": "bends PO₄ groups"}, {"frequency_cm-1": 958, "symmetry": "Au (∥ b)", "relative_intensity": 12, "raman_active": false, "kinetic_energy": "O 88%", "motion": "stretches P–O"}, {"frequency_cm-1": 963, "symmetry": "Ag", "relative_intensity": null, "raman_active": true, "kinetic_energy": "O 83%, P 17%", "motion": "stretches P–O"}, {"frequency_cm-1": 967, "symmetry": "Bu (⊥ b)", "relative_intensity": 11, "raman_active": false, "kinetic_energy": "O 91%", "motion": "stretches P–O"}, {"frequency_cm-1": 973, "symmetry": "Bg", "relative_intensity": null, "raman_active": true, "kinetic_energy": "O 95%", "motion": "stretches P–O symmetrically"}, {"frequency_cm-1": 989, "symmetry": "Au (∥ b)", "relative_intensity": 69, "raman_active": false, "kinetic_energy": "O 63%, P 37%", "motion": "stretches P–O antisymmetrically"}, {"frequency_cm-1": 1010, "symmetry": "Bu (⊥ b)", "relative_intensity": 31, "raman_active": false, "kinetic_energy": "O 58%, P 41%", "motion": "stretches P–O antisymmetrically"}, {"frequency_cm-1": 1017, "symmetry": "Ag", "relative_intensity": null, "raman_active": true, "kinetic_energy": "O 75%, P 25%", "motion": "stretches P–O"}, {"frequency_cm-1": 1036, "symmetry": "Ag", "relative_intensity": null, "raman_active": true, "kinetic_energy": "O 62%, P 38%", "motion": "stretches P–O antisymmetrically"}, {"frequency_cm-1": 1039, "symmetry": "Bu (⊥ b)", "relative_intensity": 72, "raman_active": false, "kinetic_energy": "O 67%, P 33%", "motion": "stretches P–O antisymmetrically"}, {"frequency_cm-1": 1052, "symmetry": "Au (∥ b)", "relative_intensity": 3, "raman_active": false, "kinetic_energy": "O 63%, P 37%", "motion": "stretches P–O antisymmetrically"}, {"frequency_cm-1": 1059, "symmetry": "Bg", "relative_intensity": null, "raman_active": true, "kinetic_energy": "O 58%, P 42%", "motion": "stretches P–O antisymmetrically"}, {"frequency_cm-1": 1064, "symmetry": "Bu (⊥ b)", "relative_intensity": 100, "raman_active": false, "kinetic_energy": "O 61%, P 39%", "motion": "stretches P–O antisymmetrically"}, {"frequency_cm-1": 1073, "symmetry": "Ag", "relative_intensity": null, "raman_active": true, "kinetic_energy": "O 63%, P 37%", "motion": "stretches P–O antisymmetrically"}, {"frequency_cm-1": 1080, "symmetry": "Au (∥ b)", "relative_intensity": 3, "raman_active": false, "kinetic_energy": "O 61%, P 39%", "motion": "stretches P–O antisymmetrically"}, {"frequency_cm-1": 1087, "symmetry": "Bg", "relative_intensity": null, "raman_active": true, "kinetic_energy": "O 62%, P 38%", "motion": "stretches P–O antisymmetrically"}, {"frequency_cm-1": 1120, "symmetry": "Bg", "relative_intensity": null, "raman_active": true, "kinetic_energy": "O 61%, P 39%", "motion": "stretches P–O antisymmetrically"}]}, "ground_state": {"method": "r²SCAN+U", "program": "dft", "energy_above_hull_meV_per_atom": 0, "magnetic_order": "antiferromagnetic"}, "notes_on_the_results": {"notes": ["The Born charges, as means over directions and each element's atoms, are 2.26 for Mg, 2.11 for Co, 3.55 for P and −1.70 for O. A line's dipole needn't follow from the mean Born charges, since their principal values run from −2.87 to −0.97 for O."]}, "run_times": {"this_property": ["r²SCAN+U finite-difference Γ-point phonons with their ground state (52 atoms, 16 k-points, spin-polarised): 16 min on 16 vCPUs (AMD EPYC).", "r²SCAN+U single point with Berry-phase polarisation, 40 runs (52 atoms, 3×3×3 k-mesh, spin-polarised): 17 to 63 s each on 16 vCPUs (AMD EPYC), summing to 36 min.", "HSE06 single point (52 atoms, 6 k-points, spin-polarised): 10 min on 16 vCPUs (AMD EPYC).", "HSE06 DFPT permittivity and Born charges with their ground state (52 atoms, 6 k-points, further k-points of its own for the field's response, spin-polarised): 11 min on 32 vCPUs (AMD EPYC).", "Together these used 22 vCPU-hours."]}}